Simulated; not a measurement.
{"formula": "NaZnF3", "space_group": "Pnma", "property": "spin–orbit splittings at the band edges", "method": {"name": "r²SCAN with spin–orbit coupling", "program": "dft", "known_error": "In our tests on 11 semiconductors with no atom heavier than tellurium, r²SCAN's split-off energies were typically 5% under the measured ones (in Carrier and Wei, arXiv:cond-mat/0403409), while its gaps are usually too narrow, and its spin splittings have had only one test against measurement (Sakano et al., arXiv:1205.3005)."}, "notes": ["The bands, and so the gap, were made self-consistent with spin–orbit coupling, with no atom moved.", "The crystal has an inversion, which with time reversal keeps every level twofold, so no band's spins are split.", "The remaining notes are on the crystal's structure and ground state.", "The gap of a halide in r²SCAN is typically 25 to 35% too narrow, by our tests."], "structure": {"cell": {"a": 5.584, "b": 7.719, "c": 5.364}, "sites": [["Na", "4c", 0.0613, 0.25, 0.4821], ["Zn", "4a", 0, 0, 0], ["F", "4c", 0.4606, 0.25, 0.6087], ["F", "8d", 0.1997, 0.5568, 0.6954]], "relaxed_in": "r²SCAN", "starting_structure": "a measured one from the Crystallography Open Database"}, "values": {"r²SCAN_gap_without_the_coupling_eV": 4.64, "r²SCAN_gap_with_the_coupling_eV": 4.63, "valence_top_at": "Γ", "conduction_bottom_at": "Γ", "valence_spin_splitting_meV": 0, "valence_spin_splitting_coefficient_α_eV_Å": 0, "conduction_spin_splitting_meV": 0, "conduction_spin_splitting_coefficient_α_eV_Å": 0}, "ground_state": {"method": "r²SCAN", "program": "dft", "energy_above_hull_meV_per_atom": 0, "magnetic_order": "none"}, "notes_on_the_results": {"notes": ["Without the coupling, the valence edge at Γ has three levels within 39 meV. With it, the second pair of levels there lies 33 meV lower than the first, and the third 39 meV lower. The closest fit to one threefold level has a split-off energy of 2.6 meV. That doesn't count as a value, since unrelated levels can fit so small an energy by chance.", "Without the coupling, the conduction edge isn't a threefold level that lies clear of the other bands, so it gets no split-off energy."]}, "run_times": {"this_property": ["r²SCAN+SOC single point with band energies (20 atoms, 36 k-points, with a search for the band edges over many further k-points): 13 s on 16 vCPUs (AMD EPYC)."]}}